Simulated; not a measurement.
{"formula": "SrIrO3", "space_group": "C2/c", "property": "a calculation that gave no result", "of": {"calculation": "a search for hops in a learned potential", "settings": {"ion": "O", "by": "interstitial"}}, "method": {"name": "a search for hops in a learned potential, for the crystal as relaxed in r²SCAN", "program": "UPET 0.3.1, and the DFT code"}, "notes": ["The remaining notes are on the crystal's structure and ground state.", "A real form can lie above another if it is made at high pressure or temperature. DFT can also misrank two forms, as r²SCAN puts rutile above anatase, and hcp Co above bcc.", "Without a U, r²SCAN can turn an insulating oxide or halide with moments into a metal.", "r²SCAN can give a metal moments that are too large, or that the real one lacks, and can choose the wrong order."], "caution": "The crystal's structure or ground state is in some doubt; see the notes after the results.", "structure": {"cell": {"a": 5.612, "b": 9.569, "c": 14.219, "beta": 93.4}, "sites": [["Sr", "4e", 0, 0.0079, 0.25], ["Sr", "8f", 0.0156, 0.3337, 0.6003], ["Ir", "4a", 0, 0, 0], ["Ir", "8f", 0.021, 0.336, 0.1538], ["O", "4e", 0, 0.4953, 0.25], ["O", "8f", 0.0773, 0.1491, 0.094], ["O", "8f", 0.1738, 0.0939, 0.8999], ["O", "8f", 0.1972, 0.403, 0.455], ["O", "8f", 0.231, 0.2644, 0.2646]], "relaxed_in": "r²SCAN", "starting_structure": "a calculated one from the Materials Project"}, "ground_state": {"method": "r²SCAN", "program": "dft", "energy_above_hull_meV_per_atom": 36, "magnetic_order": "ferromagnetic"}, "notes_on_the_results": {"notes": ["No barrier is given for interstitial O, since the search in the learned potential failed to reach the saddle of a hop that may decide the barrier. So DFT had no sound path to calculate. The search ran in the learned potential PET-OMat, in a supercell of 90 atoms that repeats every 9.6 Å, with the crystal's lattice held. The interstitial and its saddles were then relaxed again in a cell of 270 atoms (16.6 Å), whose energies are given. The interstitial can rest in several forms. Form A is a pair of O atoms 1.75 Å apart that share one O1 site. Form B, which is 0.80 eV higher, is at (0.43, 0.06, 0.56), with 1 Ir at 1.92 Å and 1 O at 1.47 Å. Form C, which is 0.92 eV higher, is at (0.33, 0.18, 0.55), with 1 Ir at 1.93 Å and 1 O at 1.46 Å. Form D, which is 0.99 eV higher, is at (0.02, 0.22, 0.43), with 1 Ir at 1.92 Å and 1 O at 1.46 Å. Form J, which is 1.31 eV higher, is a pair of O atoms 2.19 Å apart that share one O3 site. Form K, which is 1.26 eV higher, is a pair of O atoms 2.51 Å apart that share one O2 site. Form E is 1.03 eV higher, F is 1.03 eV higher, G is 1.21 eV higher, H is 1.20 eV higher, I is 1.19 eV higher, L is 1.20 eV higher, M is 1.46 eV higher, N is 1.59 eV higher, O is 1.55 eV higher and P is 1.54 eV higher. Energies are counted from the interstitial's lowest form. The interstitial's lowest hops are one from form A to form K, in which 3 atoms move, but not in step, by 1.48, 0.92 and 0.89 Å, with its saddle at 1.27 eV; one from form A to form J, in which 3 atoms move, but not in step, by 1.99, 1.29 and 0.89 Å, at 1.53 eV; one from form J to form J, in which 3 atoms move, but not in step, by 1.67, 1.07 and 1.07 Å, at 1.63 eV; one from form D to form K, in which 3 atoms move, but not in step, by 2.02, 1.55 and 0.92 Å, at 1.65 eV; one from form D to form K, of 1.68 Å, at 1.65 eV. Of 80 candidate hops, 17 were followed to a saddle. The search dropped 20 of the 80 beforehand, for lying over about 5 eV halfway or for sliding to another resting place. As the potential relaxes them, without DFT, the hops that it followed to a saddle cross the crystal along [1 0 −1] at 1.63 eV, which is at best an upper limit. That figure doesn't count as a value. Halfway along, and roughly relaxed by the potential in the smaller cell, 6 hops whose saddles weren't reached lie at 0.98 eV, 0.99 eV (though its saddle is probably over 1.07), 0.99 eV (though its saddle is probably over 1.08), 1.02 eV (though its saddle is probably over 1.08), 1.03 eV (though its saddle is probably over 1.08) and 1.23 eV. The search broke down there, so that is no result. 3 of their bands had their highest images at 1.87 eV, 26.91 eV and 5.56 eV when given up, which is no result either. Every barrier, place, length and energy here, but the perfect crystal's, comes from structures that the learned potential relaxed and DFT didn't. Fixed settings of the search for hops, unless a run says otherwise: BFGS relaxes the defect's forms to 0.015 eV/Å or for 150 steps, whichever comes first. Each hop is first relaxed halfway along, in up to 5 of the roomiest ways past the atoms in between. Only hops that may bear on a barrier, and a few more, get a band, by one of those ways. Another way gets one only if its middle lies below that band's top, so a lower way can be missed. A band starts with 5 to 9 images between its ends, and has springs of 1 eV/Å² and the improved tangent. FIRE moves it to 0.3 eV/Å or for 25 steps, and then, with its top image climbing and looser limits for the others, to 0.04 eV/Å or for 80 steps. A band that passes a resting place is split there. A top image that hasn't settled is then moved on its own, by BFGS. A hop is given up if its ends relax to other places, if over 0.12 eV/Å is left on its top image, or if an atom jumps over 2.2 Å between images. In a larger cell BFGS relaxes each form and saddle to 0.01 eV/Å or for 110 steps, with a saddle kept from moving along its unstable mode, or along its band if none is found. It counts as lost there if its fastest atom's distance to one of its 4 nearest neighbours changes by over 0.3 Å. Any band still running 120 minutes into the search is stopped, and so is any relaxation at 180 minutes. Fixed settings of the denser bands in PET-OMat: up to 12 hops that still have no saddle, and may decide the easiest path or the barrier that was asked for, get such bands from two starts, and keep the lower. Those have 7 to 35 images between their ends, whatever number the run has set, and springs of 5 eV/Å². FIRE moves them whole for up to 250 steps, and only then do their top images climb, by BFGS. They are given up 220 minutes into the search, and in this potential the search's other two limits on time are 180 minutes longer than usual. Within one search, any second potential only recalculates the energies, with no atom moved, and its figures aren't given here.", "The remaining notes are on the crystal's structure and ground state.", "The crystal lies 36 meV per atom above another structure of this formula, one built by analogy with a form of CaIrO₃, in space group Cmcm.", "The ground state leaves out spin–orbit coupling, which is strong on Ir, and can change or remove the moments, and with them the order and any gap.", "A further run with spin–orbit coupling ended with markedly other moments than the ground state's, which may or may not be the coupling's doing."]}, "run_times": {"this_calculation": ["The learned potential PET-OMat, relaxations and nudged elastic bands for an interstitial's hops, then single points of the smaller cell in MACE-MPA-0 (91 atoms, at least 17 paths, minima and saddles relaxed again with 271 atoms): 4.3 h on 16 vCPUs (AMD EPYC)."]}}